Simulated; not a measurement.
{"formula": "LiCaGa4", "space_group": "P-6m2", "property": "orbital make-up of the electronic states", "method": {"name": "r²SCAN, with Löwdin's projections of the states", "program": "our DFT code", "known_error": "In our tests on 61 crystals, our DFT code and VASP agreed within 0.05 eV on a centre and 1 point on a share nine times in ten, but another choice of orbitals often changes a share by 10 to 60% of itself, and typically moves a centre by 0.1 eV, or by 0.3 for an early metal's d and 0.7 for a metal's p."}, "notes": ["Our DFT code projects the states on free atoms' orbitals, made orthogonal by Löwdin's method, and our own script averages over energy, so counts and shares are approximate.", "A shell's centre is the mean energy of the middle 80% of its filled states, over all its element's atoms, and its marks are the means around their 10% and 90% points. Its count includes its share of the bonds, so a formally empty shell has one too.", "Energies are from the Fermi level, and states are counted down to −17 eV. A shell may have gaps between its marks, so its centre is a mean and needn't be a level. Weight in a distant band can pull a mark far out, and the centre too.", "Densities of states are of both spins, and are converged to about 5%, except beside narrow peaks and in dips. Those at the Fermi level are averaged over about 0.1 eV, so beside a steep edge they take in its tail.", "The rest of the states lies in shells that aren't named, such as most elements' outer s, or in no orbital, as between the atoms. Most metals' empty p shells aren't projected on, so their neighbours' counts and shares take in part of that weight.", "The empty d shell of Ca is projected on for the shares, and not for the counts.", "The d shell of Ca is wide enough to take in part of the neighbours' states, so its weight at the Fermi level can be too high."], "structure": {"cell": {"a": 4.328, "c": 7.034}, "sites": [["Li", "1a", 0, 0, 0], ["Ca", "1b", 0, 0, 0.5], ["Ga", "2h", "1/3", "2/3", 0.1901], ["Ga", "2i", "2/3", "1/3", 0.2601]], "relaxed_in": "r²SCAN", "starting_structure": "a calculated one from the Alexandria database"}, "values": {"filled_shells": {"Ga 4s": {"electrons_per_atom": 1.1, "centre_eV": -6.53, "lower_mark_eV": -9.1, "upper_mark_eV": -2.7}, "Ga 4p": {"electrons_per_atom": 2.4, "centre_eV": -2.74, "lower_mark_eV": -7.2, "upper_mark_eV": -0.5}}, "states_at_the_fermi_level_per_eV_per_atom": 0.37, "mean_states_per_eV_per_atom_in_ranges_from_the_fermi_level": {"−1.5 to 0 eV": 0.39, "−0.3 to 0 eV": 0.39, "0 to 0.3 eV": 0.29, "0 to 1.5 eV": 0.18}, "shares_at_the_fermi_level_percent": {"Ga 4p": 75, "Ca 3d": 19, "Ga 4s": 3, "the rest": 3}, "states_at_the_fermi_level_per_eV_per_atom_of_its_element": {"Ca 3d": 0.43, "Ga 4s": 0.019, "Ga 4p": 0.41}}, "ground_state": {"method": "r²SCAN", "program": "our DFT code", "energy_above_hull_meV_per_atom": 2, "magnetic_order": "none"}, "notes_on_the_results": {"notes": ["Within 1.5 eV of the Fermi level the density of states, per eV and atom and averaged over about 0.1 eV, is highest (0.44) at −0.90 eV. Within 1.5 eV of the Fermi level it is lowest (0.091) at +0.75 eV."]}, "run_times": {"this_property": ["Our DFT code, r²SCAN single point with density of states, 2 runs (6 atoms, 500 k-points, 3,240-point k-mesh for the density of states): 63 s each on 4 vCPUs (Intel Xeon).", "Of these, the runs added for the analysis of the shells (methods run: r²SCAN) used 4.2 vCPU-minutes.", "Of these, the runs added for the analysis of the Fermi level (methods run: r²SCAN) used 4.2 vCPU-minutes.", "A calculation may also rest on runs that weren't added for it."]}}